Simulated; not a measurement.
{"series": "A film of polar (Pca2₁) ZrO₂ (001), 8 cation planes thick, at the polar bulk's lattice, between W(110) electrodes", "what_changes": "the foreign atoms at the top face", "about": "These values are gathered from the members' own records, and the series may have further members that aren't given here. A pair of members is compared in the methods that have both. The methods disagree on it if two put it in opposite orders, each by more than any stated margin, and it's otherwise too close to tell if one is within that margin. Signs are counted likewise. A percentage is null where the mean size is within the margin. Agreement between methods doesn't show that they're right.", "quantities": [{"quantity": "the electron barrier at the top electrode, with the polarisation pointing towards it, with HSE06's band edges, in eV", "methods_and_checks": ["Each is a shorted, periodic stack at 0 K, relaxed in r²SCAN+rVV10 in VASP from one domain, with interfaces that the learned potential PET-MAD proposed. The other methods are single points on that structure. The electrodes are strained onto the film, by amounts and in cells that can differ between members. An alloy is one ordered arrangement. A stack with an electrode of pure Fe, Co or Ni has collinear spin, and any other has no spin, even if it's magnetic. A barrier is the distance from the Fermi level to the film's band edge, extrapolated to its outermost cations along the straight line of the electrostatic potential at its middle's atoms, whose slope is the field. In a polar (001) fluorite that line is fitted with a tail from each face, which falls to 31% a plane, so its field is the one that the middle would have without the faces' distortions. The values with HSE06's edges are r²SCAN+rVV10's, moved by HSE06's shift of the edge in the film's bulk, so for one bulk their changes are r²SCAN+rVV10's own. These ideal interfaces miss our marks against measured ones, which are rough, oxidised and full of defects. Our 52 barriers with HSE06's edges are a mean of 0.6 eV (28%) off, counting three that we couldn't calculate as wholly wrong, and their changes between electrodes 0.47 eV (94%), with 71% of signs right. In GaN the Fermi level always came out too near the valence band, by up to 1.2 eV. In our own tests, HSE06 in the whole stack differed from its edges alone by a mean of 0.15 eV, and by up to 0.7 (25%). An electrode twice as thick moved two stacks' barriers by up to 0.07 eV (3%), and Quantum ESPRESSO matched VASP's PBEsol barriers to a mean of 0.01 eV (under 1%). Faces of nearly the same energy can have very different barriers, and the search can miss a lower one. Between HfO₂, Hf₀.₅Zr₀.₅O₂ and ZrO₂ on one electrode, beyond the usual shift between those films, 30% of the barriers differed by over 0.25 eV (14% of their mean), and the worst by 2.5 eV, which can reverse the change on switching. So such a difference may come from the face that was found, and not from the film or electrode."], "members": [{"member": "1/2 F added for each outermost cation", "note": "It has doubts on the k-mesh.", "HSE06's edges on r²SCAN+rVV10's line-up": 2.15}, {"member": "1/2 H added for each outermost cation", "HSE06's edges on r²SCAN+rVV10's line-up": 2.13}, {"member": "1/2 N added for each outermost cation", "note": "The film is reconstructed at the face that the polarisation points towards, which can move a barrier by several tenths of an eV. It has doubts on the k-mesh.", "HSE06's edges on r²SCAN+rVV10's line-up": 1.87}, {"member": "1/2 O added and 1/2 H added for each outermost cation", "HSE06's edges on r²SCAN+rVV10's line-up": 1.73}, {"member": "1/2 O removed and 1/2 F added for each outermost cation", "HSE06's edges on r²SCAN+rVV10's line-up": 1.95}, {"member": "1/2 O removed and 1/2 N added for each outermost cation", "HSE06's edges on r²SCAN+rVV10's line-up": 1.75}, {"member": "no change", "HSE06's edges on r²SCAN+rVV10's line-up": 2.34}]}, {"quantity": "the electron barrier at the top electrode, with the polarisation pointing towards it, in eV", "methods_and_checks": ["Each is a shorted, periodic stack at 0 K, relaxed in r²SCAN+rVV10 in VASP from one domain, with interfaces that the learned potential PET-MAD proposed. The other methods are single points on that structure. The electrodes are strained onto the film, by amounts and in cells that can differ between members. An alloy is one ordered arrangement. A stack with an electrode of pure Fe, Co or Ni has collinear spin, and any other has no spin, even if it's magnetic. A barrier is the distance from the Fermi level to the film's band edge, extrapolated to its outermost cations along the straight line of the electrostatic potential at its middle's atoms, whose slope is the field. In a polar (001) fluorite that line is fitted with a tail from each face, which falls to 31% a plane, so its field is the one that the middle would have without the faces' distortions. These ideal interfaces miss our marks against measured ones, which are rough, oxidised and full of defects. Our 52 barriers with HSE06's edges are a mean of 0.6 eV (28%) off, counting three that we couldn't calculate as wholly wrong, and their changes between electrodes 0.47 eV (94%), with 71% of signs right. In GaN the Fermi level always came out too near the valence band, by up to 1.2 eV. In our own tests, HSE06 in the whole stack differed from its edges alone by a mean of 0.15 eV, and by up to 0.7 (25%). An electrode twice as thick moved two stacks' barriers by up to 0.07 eV (3%), and Quantum ESPRESSO matched VASP's PBEsol barriers to a mean of 0.01 eV (under 1%). Faces of nearly the same energy can have very different barriers, and the search can miss a lower one. Between HfO₂, Hf₀.₅Zr₀.₅O₂ and ZrO₂ on one electrode, beyond the usual shift between those films, 30% of the barriers differed by over 0.25 eV (14% of their mean), and the worst by 2.5 eV, which can reverse the change on switching. So such a difference may come from the face that was found, and not from the film or electrode."], "members": [{"member": "1/2 F added for each outermost cation", "note": "It has doubts on the k-mesh.", "r²SCAN+rVV10": 1.74, "PBEsol": 1.48, "LDA": 1.44, "RPBE": 1.54, "TASK": 2.05}, {"member": "1/2 H added for each outermost cation", "r²SCAN+rVV10": 1.72, "PBEsol": 1.46, "LDA": 1.41, "RPBE": 1.53, "TASK": 2.04}, {"member": "1/2 N added for each outermost cation", "note": "The film is reconstructed at the face that the polarisation points towards, which can move a barrier by several tenths of an eV. It has doubts on the k-mesh.", "r²SCAN+rVV10": 1.46, "PBEsol": 1.23, "LDA": 1.19, "RPBE": 1.29, "TASK": 1.76}, {"member": "1/2 O added and 1/2 H added for each outermost cation", "r²SCAN+rVV10": 1.32, "PBEsol": 1.11, "LDA": 1.08, "RPBE": 1.16, "TASK": 1.61}, {"member": "1/2 O removed and 1/2 F added for each outermost cation", "r²SCAN+rVV10": 1.54, "PBEsol": 1.27, "LDA": 1.22, "RPBE": 1.35, "TASK": 1.86}, {"member": "1/2 O removed and 1/2 N added for each outermost cation", "r²SCAN+rVV10": 1.34, "PBEsol": 1.12, "LDA": 1.07, "RPBE": 1.18, "TASK": 1.63}, {"member": "no change", "r²SCAN+rVV10": 1.93, "PBEsol": 1.64, "LDA": 1.59, "RPBE": 1.71, "TASK": 2.26}], "agreement": {"margin": 0.05, "all methods": {"on_each_member's_sign": {"agree": 7, "disagree": 0}, "on_each_pair's_order": {"agree": 18, "disagree": 0, "too_close_to_tell": 3}}, "PBEsol against r²SCAN+rVV10": {"on_each_member's_sign": {"agree": 7, "disagree": 0}, "on_each_pair's_order": {"agree": 18, "disagree": 0, "too_close_to_tell": 3}, "mean_difference": -0.249, "mean_absolute_difference_as_percent_of_the_mean_size": 15.7, "mean_absolute_difference_in_changes_between_members_as_percent_of_their_mean_size": 12.8}, "LDA against r²SCAN+rVV10": {"on_each_member's_sign": {"agree": 7, "disagree": 0}, "on_each_pair's_order": {"agree": 18, "disagree": 0, "too_close_to_tell": 3}, "mean_difference": -0.293, "mean_absolute_difference_as_percent_of_the_mean_size": 18.6, "mean_absolute_difference_in_changes_between_members_as_percent_of_their_mean_size": 15.2}, "RPBE against r²SCAN+rVV10": {"on_each_member's_sign": {"agree": 7, "disagree": 0}, "on_each_pair's_order": {"agree": 19, "disagree": 0}, "mean_difference": -0.184, "mean_absolute_difference_as_percent_of_the_mean_size": 11.7, "mean_absolute_difference_in_changes_between_members_as_percent_of_their_mean_size": 9.7}, "TASK against r²SCAN+rVV10": {"on_each_member's_sign": {"agree": 7, "disagree": 0}, "on_each_pair's_order": {"agree": 19, "disagree": 0}, "mean_difference": 0.309, "mean_absolute_difference_as_percent_of_the_mean_size": 19.5, "mean_absolute_difference_in_changes_between_members_as_percent_of_their_mean_size": 6.9}}}, {"quantity": "the electron barrier at the top electrode, with the polarisation pointing away from it, with HSE06's band edges, in eV", "methods_and_checks": ["Each is a shorted, periodic stack at 0 K, relaxed in r²SCAN+rVV10 in VASP from one domain, with interfaces that the learned potential PET-MAD proposed. The other methods are single points on that structure. The electrodes are strained onto the film, by amounts and in cells that can differ between members. An alloy is one ordered arrangement. A stack with an electrode of pure Fe, Co or Ni has collinear spin, and any other has no spin, even if it's magnetic. A barrier is the distance from the Fermi level to the film's band edge, extrapolated to its outermost cations along the straight line of the electrostatic potential at its middle's atoms, whose slope is the field. In a polar (001) fluorite that line is fitted with a tail from each face, which falls to 31% a plane, so its field is the one that the middle would have without the faces' distortions. The values with HSE06's edges are r²SCAN+rVV10's, moved by HSE06's shift of the edge in the film's bulk, so for one bulk their changes are r²SCAN+rVV10's own. These ideal interfaces miss our marks against measured ones, which are rough, oxidised and full of defects. Our 52 barriers with HSE06's edges are a mean of 0.6 eV (28%) off, counting three that we couldn't calculate as wholly wrong, and their changes between electrodes 0.47 eV (94%), with 71% of signs right. In GaN the Fermi level always came out too near the valence band, by up to 1.2 eV. In our own tests, HSE06 in the whole stack differed from its edges alone by a mean of 0.15 eV, and by up to 0.7 (25%). An electrode twice as thick moved two stacks' barriers by up to 0.07 eV (3%), and Quantum ESPRESSO matched VASP's PBEsol barriers to a mean of 0.01 eV (under 1%). Faces of nearly the same energy can have very different barriers, and the search can miss a lower one. Between HfO₂, Hf₀.₅Zr₀.₅O₂ and ZrO₂ on one electrode, beyond the usual shift between those films, 30% of the barriers differed by over 0.25 eV (14% of their mean), and the worst by 2.5 eV, which can reverse the change on switching. So such a difference may come from the face that was found, and not from the film or electrode."], "members": [{"member": "1/2 F added for each outermost cation", "note": "It has doubts on the k-mesh.", "HSE06's edges on r²SCAN+rVV10's line-up": 1.71}, {"member": "1/2 H added for each outermost cation", "HSE06's edges on r²SCAN+rVV10's line-up": 1.97}, {"member": "1/2 N added for each outermost cation", "note": "The film is reconstructed at the face that the polarisation points towards, which can move a barrier by several tenths of an eV. It has doubts on the k-mesh.", "HSE06's edges on r²SCAN+rVV10's line-up": 1.9}, {"member": "1/2 O added and 1/2 H added for each outermost cation", "HSE06's edges on r²SCAN+rVV10's line-up": 1.85}, {"member": "1/2 O removed and 1/2 F added for each outermost cation", "HSE06's edges on r²SCAN+rVV10's line-up": 1.81}, {"member": "1/2 O removed and 1/2 N added for each outermost cation", "HSE06's edges on r²SCAN+rVV10's line-up": 1.87}, {"member": "no change", "HSE06's edges on r²SCAN+rVV10's line-up": 1.99}]}, {"quantity": "the electron barrier at the top electrode, with the polarisation pointing away from it, in eV", "methods_and_checks": ["Each is a shorted, periodic stack at 0 K, relaxed in r²SCAN+rVV10 in VASP from one domain, with interfaces that the learned potential PET-MAD proposed. The other methods are single points on that structure. The electrodes are strained onto the film, by amounts and in cells that can differ between members. An alloy is one ordered arrangement. A stack with an electrode of pure Fe, Co or Ni has collinear spin, and any other has no spin, even if it's magnetic. A barrier is the distance from the Fermi level to the film's band edge, extrapolated to its outermost cations along the straight line of the electrostatic potential at its middle's atoms, whose slope is the field. In a polar (001) fluorite that line is fitted with a tail from each face, which falls to 31% a plane, so its field is the one that the middle would have without the faces' distortions. These ideal interfaces miss our marks against measured ones, which are rough, oxidised and full of defects. Our 52 barriers with HSE06's edges are a mean of 0.6 eV (28%) off, counting three that we couldn't calculate as wholly wrong, and their changes between electrodes 0.47 eV (94%), with 71% of signs right. In GaN the Fermi level always came out too near the valence band, by up to 1.2 eV. In our own tests, HSE06 in the whole stack differed from its edges alone by a mean of 0.15 eV, and by up to 0.7 (25%). An electrode twice as thick moved two stacks' barriers by up to 0.07 eV (3%), and Quantum ESPRESSO matched VASP's PBEsol barriers to a mean of 0.01 eV (under 1%). Faces of nearly the same energy can have very different barriers, and the search can miss a lower one. Between HfO₂, Hf₀.₅Zr₀.₅O₂ and ZrO₂ on one electrode, beyond the usual shift between those films, 30% of the barriers differed by over 0.25 eV (14% of their mean), and the worst by 2.5 eV, which can reverse the change on switching. So such a difference may come from the face that was found, and not from the film or electrode."], "members": [{"member": "1/2 F added for each outermost cation", "note": "It has doubts on the k-mesh.", "r²SCAN+rVV10": 1.3, "PBEsol": 1.06, "LDA": 1.02, "RPBE": 1.11, "TASK": 1.57}, {"member": "1/2 H added for each outermost cation", "r²SCAN+rVV10": 1.56, "PBEsol": 1.3, "LDA": 1.26, "RPBE": 1.35, "TASK": 1.86}, {"member": "1/2 N added for each outermost cation", "note": "The film is reconstructed at the face that the polarisation points towards, which can move a barrier by several tenths of an eV. It has doubts on the k-mesh.", "r²SCAN+rVV10": 1.49, "PBEsol": 1.23, "LDA": 1.19, "RPBE": 1.28, "TASK": 1.82}, {"member": "1/2 O added and 1/2 H added for each outermost cation", "r²SCAN+rVV10": 1.44, "PBEsol": 1.17, "LDA": 1.13, "RPBE": 1.22, "TASK": 1.78}, {"member": "1/2 O removed and 1/2 F added for each outermost cation", "r²SCAN+rVV10": 1.41, "PBEsol": 1.15, "LDA": 1.1, "RPBE": 1.2, "TASK": 1.7}, {"member": "1/2 O removed and 1/2 N added for each outermost cation", "r²SCAN+rVV10": 1.46, "PBEsol": 1.22, "LDA": 1.17, "RPBE": 1.27, "TASK": 1.77}, {"member": "no change", "r²SCAN+rVV10": 1.58, "PBEsol": 1.32, "LDA": 1.28, "RPBE": 1.37, "TASK": 1.89}], "agreement": {"margin": 0.05, "all methods": {"on_each_member's_sign": {"agree": 7, "disagree": 0}, "on_each_pair's_order": {"agree": 14, "disagree": 0, "too_close_to_tell": 7}}, "PBEsol against r²SCAN+rVV10": {"on_each_member's_sign": {"agree": 7, "disagree": 0}, "on_each_pair's_order": {"agree": 15, "disagree": 0, "too_close_to_tell": 6}, "mean_difference": -0.256, "mean_absolute_difference_as_percent_of_the_mean_size": 17.5, "mean_absolute_difference_in_changes_between_members_as_percent_of_their_mean_size": 10.9}, "LDA against r²SCAN+rVV10": {"on_each_member's_sign": {"agree": 7, "disagree": 0}, "on_each_pair's_order": {"agree": 15, "disagree": 0, "too_close_to_tell": 6}, "mean_difference": -0.299, "mean_absolute_difference_as_percent_of_the_mean_size": 20.4, "mean_absolute_difference_in_changes_between_members_as_percent_of_their_mean_size": 10.9}, "RPBE against r²SCAN+rVV10": {"on_each_member's_sign": {"agree": 7, "disagree": 0}, "on_each_pair's_order": {"agree": 15, "disagree": 0, "too_close_to_tell": 6}, "mean_difference": -0.206, "mean_absolute_difference_as_percent_of_the_mean_size": 14.1, "mean_absolute_difference_in_changes_between_members_as_percent_of_their_mean_size": 10.9}, "TASK against r²SCAN+rVV10": {"on_each_member's_sign": {"agree": 7, "disagree": 0}, "on_each_pair's_order": {"agree": 14, "disagree": 0, "too_close_to_tell": 7}, "mean_difference": 0.307, "mean_absolute_difference_as_percent_of_the_mean_size": 21.0, "mean_absolute_difference_in_changes_between_members_as_percent_of_their_mean_size": 25.2}}}, {"quantity": "the upward polarisation in the film's middle, as a share of the bulk's at the same strain, after relaxing from the upward state", "methods_and_checks": ["Each is a shorted, periodic stack at 0 K, relaxed in r²SCAN+rVV10 in VASP from one domain, with interfaces that the learned potential PET-MAD proposed. The other methods are single points on that structure. The electrodes are strained onto the film, by amounts and in cells that can differ between members. An alloy is one ordered arrangement. A stack with an electrode of pure Fe, Co or Ni has collinear spin, and any other has no spin, even if it's magnetic. The barriers' changes on switching also miss our mark. Eight are a mean of 0.7 eV (130%) from measured ones, which is worse than guessing no change. SrRuO₃'s screening length on BaTiO₃ is 2.1 and 3.4 times two measured ones. An electrode twice as thick moved two stacks' changes by 0.05 eV (14 and 10%). Faces of nearly the same energy can have very different barriers, and the search can miss a lower one. Between HfO₂, Hf₀.₅Zr₀.₅O₂ and ZrO₂ on one electrode, beyond the usual shift between those films, 30% of the barriers differed by over 0.25 eV (14% of their mean), and the worst by 2.5 eV, which can reverse the change on switching. So such a difference may come from the face that was found, and not from the film or electrode."], "members": [{"member": "1/2 F added for each outermost cation", "note": "It has doubts on the k-mesh.", "r²SCAN+rVV10": 1.02}, {"member": "1/2 H added for each outermost cation", "r²SCAN+rVV10": 1.02}, {"member": "1/2 N added for each outermost cation", "note": "The film is reconstructed at the face that the polarisation points towards, which can move a barrier by several tenths of an eV. It has doubts on the k-mesh.", "r²SCAN+rVV10": 0.97}, {"member": "1/2 O added and 1/2 H added for each outermost cation", "r²SCAN+rVV10": 0.94}, {"member": "1/2 O removed and 1/2 F added for each outermost cation", "r²SCAN+rVV10": 0.98}, {"member": "1/2 O removed and 1/2 N added for each outermost cation", "r²SCAN+rVV10": 0.94}, {"member": "no change", "r²SCAN+rVV10": 1.05}]}, {"quantity": "the downward polarisation in the film's middle, as a share of the bulk's at the same strain, after relaxing from the downward state", "methods_and_checks": ["Each is a shorted, periodic stack at 0 K, relaxed in r²SCAN+rVV10 in VASP from one domain, with interfaces that the learned potential PET-MAD proposed. The other methods are single points on that structure. The electrodes are strained onto the film, by amounts and in cells that can differ between members. An alloy is one ordered arrangement. A stack with an electrode of pure Fe, Co or Ni has collinear spin, and any other has no spin, even if it's magnetic. The barriers' changes on switching also miss our mark. Eight are a mean of 0.7 eV (130%) from measured ones, which is worse than guessing no change. SrRuO₃'s screening length on BaTiO₃ is 2.1 and 3.4 times two measured ones. An electrode twice as thick moved two stacks' changes by 0.05 eV (14 and 10%). Faces of nearly the same energy can have very different barriers, and the search can miss a lower one. Between HfO₂, Hf₀.₅Zr₀.₅O₂ and ZrO₂ on one electrode, beyond the usual shift between those films, 30% of the barriers differed by over 0.25 eV (14% of their mean), and the worst by 2.5 eV, which can reverse the change on switching. So such a difference may come from the face that was found, and not from the film or electrode."], "members": [{"member": "1/2 F added for each outermost cation", "note": "It has doubts on the k-mesh.", "r²SCAN+rVV10": 1.11}, {"member": "1/2 H added for each outermost cation", "r²SCAN+rVV10": 1.06}, {"member": "1/2 N added for each outermost cation", "note": "The film is reconstructed at the face that the polarisation points towards, which can move a barrier by several tenths of an eV. It has doubts on the k-mesh.", "r²SCAN+rVV10": 1.07}, {"member": "1/2 O added and 1/2 H added for each outermost cation", "r²SCAN+rVV10": 1.09}, {"member": "1/2 O removed and 1/2 F added for each outermost cation", "r²SCAN+rVV10": 1.08}, {"member": "1/2 O removed and 1/2 N added for each outermost cation", "r²SCAN+rVV10": 1.08}]}, {"quantity": "the top electrode's electron barrier with the polarisation pointing away from it, less that with it pointing towards it, in eV", "methods_and_checks": ["Each is a shorted, periodic stack at 0 K, relaxed in r²SCAN+rVV10 in VASP from one domain, with interfaces that the learned potential PET-MAD proposed. The other methods are single points on that structure. The electrodes are strained onto the film, by amounts and in cells that can differ between members. An alloy is one ordered arrangement. A stack with an electrode of pure Fe, Co or Ni has collinear spin, and any other has no spin, even if it's magnetic. A barrier is the distance from the Fermi level to the film's band edge, extrapolated to its outermost cations along the straight line of the electrostatic potential at its middle's atoms, whose slope is the field. In a polar (001) fluorite that line is fitted with a tail from each face, which falls to 31% a plane, so its field is the one that the middle would have without the faces' distortions. A cubic electrode on a perovskite starts from one registry in both polarities, and otherwise each polarity has its own lowest interfaces. A change in their bonding can outweigh the imperfect screening, and reverse the sign. The barriers' changes on switching also miss our mark. Eight are a mean of 0.7 eV (130%) from measured ones, which is worse than guessing no change. SrRuO₃'s screening length on BaTiO₃ is 2.1 and 3.4 times two measured ones. An electrode twice as thick moved two stacks' changes by 0.05 eV (14 and 10%). Faces of nearly the same energy can have very different barriers, and the search can miss a lower one. Between HfO₂, Hf₀.₅Zr₀.₅O₂ and ZrO₂ on one electrode, beyond the usual shift between those films, 30% of the barriers differed by over 0.25 eV (14% of their mean), and the worst by 2.5 eV, which can reverse the change on switching. So such a difference may come from the face that was found, and not from the film or electrode."], "members": [{"member": "1/2 F added for each outermost cation", "note": "It has doubts on the k-mesh.", "r²SCAN+rVV10": -0.44, "PBEsol": -0.42, "LDA": -0.42, "RPBE": -0.43, "TASK": -0.48}, {"member": "1/2 H added for each outermost cation", "r²SCAN+rVV10": -0.16, "PBEsol": -0.17, "LDA": -0.16, "RPBE": -0.18, "TASK": -0.18}, {"member": "1/2 N added for each outermost cation", "note": "The film is reconstructed at the face that the polarisation points towards, which can move a barrier by several tenths of an eV. It has doubts on the k-mesh.", "r²SCAN+rVV10": 0.02, "PBEsol": 0.0, "LDA": 0.01, "RPBE": -0.01, "TASK": 0.06}, {"member": "1/2 O added and 1/2 H added for each outermost cation", "PBEsol": 0.05, "LDA": 0.06, "RPBE": 0.05, "TASK": 0.17}, {"member": "1/2 O removed and 1/2 F added for each outermost cation", "PBEsol": -0.13, "TASK": -0.17}, {"member": "1/2 O removed and 1/2 N added for each outermost cation"}, {"member": "no change", "r²SCAN+rVV10": -0.34, "PBEsol": -0.32, "LDA": -0.32, "RPBE": -0.34, "TASK": -0.37}]}, {"quantity": "the top electrode's effective screening length, in Å", "methods_and_checks": ["Each is a shorted, periodic stack at 0 K, relaxed in r²SCAN+rVV10 in VASP from one domain, with interfaces that the learned potential PET-MAD proposed. The other methods are single points on that structure. The electrodes are strained onto the film, by amounts and in cells that can differ between members. An alloy is one ordered arrangement. A stack with an electrode of pure Fe, Co or Ni has collinear spin, and any other has no spin, even if it's magnetic. A barrier is the distance from the Fermi level to the film's band edge, extrapolated to its outermost cations along the straight line of the electrostatic potential at its middle's atoms, whose slope is the field. In a polar (001) fluorite that line is fitted with a tail from each face, which falls to 31% a plane, so its field is the one that the middle would have without the faces' distortions. The effective screening length is ε₀ times the barrier's change on switching, over the displacement field's. A cubic electrode on a perovskite starts from one registry in both polarities, and otherwise each polarity has its own lowest interfaces. A change in their bonding can outweigh the imperfect screening, and reverse the sign. The barriers' changes on switching also miss our mark. Eight are a mean of 0.7 eV (130%) from measured ones, which is worse than guessing no change. SrRuO₃'s screening length on BaTiO₃ is 2.1 and 3.4 times two measured ones. An electrode twice as thick moved two stacks' changes by 0.05 eV (14 and 10%). Faces of nearly the same energy can have very different barriers, and the search can miss a lower one. Between HfO₂, Hf₀.₅Zr₀.₅O₂ and ZrO₂ on one electrode, beyond the usual shift between those films, 30% of the barriers differed by over 0.25 eV (14% of their mean), and the worst by 2.5 eV, which can reverse the change on switching. So such a difference may come from the face that was found, and not from the film or electrode."], "members": [{"member": "1/2 F added for each outermost cation", "note": "It has doubts on the k-mesh.", "r²SCAN+rVV10": -0.033}, {"member": "1/2 H added for each outermost cation", "r²SCAN+rVV10": -0.013}, {"member": "1/2 N added for each outermost cation", "note": "The film is reconstructed at the face that the polarisation points towards, which can move a barrier by several tenths of an eV. It has doubts on the k-mesh.", "r²SCAN+rVV10": 0.002}, {"member": "1/2 O added and 1/2 H added for each outermost cation"}, {"member": "1/2 O removed and 1/2 F added for each outermost cation", "r²SCAN+rVV10": -0.011}, {"member": "1/2 O removed and 1/2 N added for each outermost cation"}, {"member": "no change", "r²SCAN+rVV10": -0.026}]}, {"quantity": "the built-in voltage, as the top's electron barrier less the bottom's at no displacement field, in V", "methods_and_checks": ["Each is a shorted, periodic stack at 0 K, relaxed in r²SCAN+rVV10 in VASP from one domain, with interfaces that the learned potential PET-MAD proposed. The other methods are single points on that structure. The electrodes are strained onto the film, by amounts and in cells that can differ between members. An alloy is one ordered arrangement. A stack with an electrode of pure Fe, Co or Ni has collinear spin, and any other has no spin, even if it's magnetic. A barrier is the distance from the Fermi level to the film's band edge, extrapolated to its outermost cations along the straight line of the electrostatic potential at its middle's atoms, whose slope is the field. In a polar (001) fluorite that line is fitted with a tail from each face, which falls to 31% a plane, so its field is the one that the middle would have without the faces' distortions. The four built-in voltages that we checked against measurements were a mean of 1.3 V (about 190%) off, and two had the wrong sign. Faces of nearly the same energy can have very different barriers, and the search can miss a lower one. Between HfO₂, Hf₀.₅Zr₀.₅O₂ and ZrO₂ on one electrode, beyond the usual shift between those films, 30% of the barriers differed by over 0.25 eV (14% of their mean), and the worst by 2.5 eV, which can reverse the change on switching. So such a difference may come from the face that was found, and not from the film or electrode."], "members": [{"member": "1/2 F added for each outermost cation", "note": "It has doubts on the k-mesh.", "r²SCAN+rVV10": -0.2, "PBEsol": -0.17, "LDA": -0.17, "RPBE": -0.18, "TASK": -0.22}, {"member": "1/2 H added for each outermost cation", "TASK": -0.11}, {"member": "1/2 N added for each outermost cation", "note": "The film is reconstructed at the face that the polarisation points towards, which can move a barrier by several tenths of an eV. It has doubts on the k-mesh.", "r²SCAN+rVV10": -0.23, "PBEsol": -0.21, "LDA": -0.2, "RPBE": -0.21, "TASK": -0.23}, {"member": "1/2 O added and 1/2 H added for each outermost cation", "PBEsol": -0.3, "LDA": -0.29, "TASK": -0.34}, {"member": "1/2 O removed and 1/2 F added for each outermost cation", "r²SCAN+rVV10": -0.26, "PBEsol": -0.25, "LDA": -0.25, "RPBE": -0.24, "TASK": -0.27}, {"member": "1/2 O removed and 1/2 N added for each outermost cation"}]}, {"quantity": "the energy polarised upwards less downwards, in J/m²", "methods_and_checks": ["Each is a shorted, periodic stack at 0 K, relaxed in r²SCAN+rVV10 in VASP from one domain, with interfaces that the learned potential PET-MAD proposed. The other methods are single points on that structure. The electrodes are strained onto the film, by amounts and in cells that can differ between members. An alloy is one ordered arrangement. A stack with an electrode of pure Fe, Co or Ni has collinear spin, and any other has no spin, even if it's magnetic. These energies have no measured values to be checked against. Faces of nearly the same energy can have very different barriers, and the search can miss a lower one. Between HfO₂, Hf₀.₅Zr₀.₅O₂ and ZrO₂ on one electrode, beyond the usual shift between those films, 30% of the barriers differed by over 0.25 eV (14% of their mean), and the worst by 2.5 eV, which can reverse the change on switching. So such a difference may come from the face that was found, and not from the film or electrode."], "members": [{"member": "1/2 F added for each outermost cation", "note": "It has doubts on the k-mesh.", "r²SCAN+rVV10": -0.08, "PBEsol": -0.07, "LDA": -0.08, "RPBE": -0.02}, {"member": "1/2 H added for each outermost cation", "r²SCAN+rVV10": -0.11}, {"member": "1/2 N added for each outermost cation", "note": "The film is reconstructed at the face that the polarisation points towards, which can move a barrier by several tenths of an eV. It has doubts on the k-mesh.", "r²SCAN+rVV10": 0.01, "PBEsol": 0.03, "LDA": 0.01, "RPBE": 0.07}, {"member": "1/2 O added and 1/2 H added for each outermost cation", "LDA": 0.04, "RPBE": 0.2}, {"member": "1/2 O removed and 1/2 F added for each outermost cation", "r²SCAN+rVV10": -0.08, "PBEsol": -0.08, "RPBE": 0.02}, {"member": "1/2 O removed and 1/2 N added for each outermost cation", "r²SCAN+rVV10": 0.0, "PBEsol": -0.01, "LDA": -0.04, "RPBE": 0.07}]}, {"quantity": "the energy of the change, with the film polarised upwards, in eV for each atom or OH added, removed or replaced, against the gases' molecules", "methods_and_checks": ["Each is a shorted, periodic stack at 0 K, relaxed in r²SCAN+rVV10 in VASP from one domain, with interfaces that the learned potential PET-MAD proposed. The other methods are single points on that structure. The electrodes are strained onto the film, by amounts and in cells that can differ between members. An alloy is one ordered arrangement. A stack with an electrode of pure Fe, Co or Ni has collinear spin, and any other has no spin, even if it's magnetic. These energies have no measured values to be checked against. Faces of nearly the same energy can have very different barriers, and the search can miss a lower one. Between HfO₂, Hf₀.₅Zr₀.₅O₂ and ZrO₂ on one electrode, beyond the usual shift between those films, 30% of the barriers differed by over 0.25 eV (14% of their mean), and the worst by 2.5 eV, which can reverse the change on switching. So such a difference may come from the face that was found, and not from the film or electrode."], "members": [{"member": "1/2 F added for each outermost cation", "note": "It has doubts on the k-mesh.", "r²SCAN+rVV10": -4.27, "PBEsol": -3.79, "LDA": -4.2, "RPBE": -3.41}, {"member": "1/2 H added for each outermost cation", "r²SCAN+rVV10": -0.7, "PBEsol": -0.7, "LDA": -0.85, "RPBE": -0.41}, {"member": "1/2 N added for each outermost cation", "note": "The film is reconstructed at the face that the polarisation points towards, which can move a barrier by several tenths of an eV. It has doubts on the k-mesh.", "r²SCAN+rVV10": -2.27, "PBEsol": -2.15, "LDA": -2.53, "RPBE": -1.47}, {"member": "1/2 O added and 1/2 H added for each outermost cation", "r²SCAN+rVV10": -4.52, "PBEsol": -4.27, "LDA": -4.92, "RPBE": -3.35}, {"member": "1/2 O removed and 1/2 F added for each outermost cation", "r²SCAN+rVV10": 0.18, "PBEsol": 0.34, "LDA": 0.39, "RPBE": 0.26}, {"member": "1/2 O removed and 1/2 N added for each outermost cation", "r²SCAN+rVV10": 1.97, "PBEsol": 1.77, "LDA": 1.85, "RPBE": 1.95}], "agreement": {"margin": 0.05, "all methods": {"on_each_member's_sign": {"agree": 6, "disagree": 0}, "on_each_pair's_order": {"agree": 14}}, "PBEsol against r²SCAN+rVV10": {"on_each_member's_sign": {"agree": 6, "disagree": 0}, "on_each_pair's_order": {"agree": 15, "disagree": 0}, "mean_difference": 0.135, "mean_absolute_difference_as_percent_of_the_mean_size": 8.7, "mean_absolute_difference_in_changes_between_members_as_percent_of_their_mean_size": 8.8}, "LDA against r²SCAN+rVV10": {"on_each_member's_sign": {"agree": 6, "disagree": 0}, "on_each_pair's_order": {"agree": 15, "disagree": 0}, "mean_difference": -0.108, "mean_absolute_difference_as_percent_of_the_mean_size": 8.7, "mean_absolute_difference_in_changes_between_members_as_percent_of_their_mean_size": 8.6}, "RPBE against r²SCAN+rVV10": {"on_each_member's_sign": {"agree": 6, "disagree": 0}, "on_each_pair's_order": {"agree": 14}, "mean_difference": 0.53, "mean_absolute_difference_as_percent_of_the_mean_size": 23.1, "mean_absolute_difference_in_changes_between_members_as_percent_of_their_mean_size": 18.6}}}, {"quantity": "the energy of the change, with the film polarised downwards, in eV for each atom or OH added, removed or replaced, against the gases' molecules", "methods_and_checks": ["Each is a shorted, periodic stack at 0 K, relaxed in r²SCAN+rVV10 in VASP from one domain, with interfaces that the learned potential PET-MAD proposed. The other methods are single points on that structure. The electrodes are strained onto the film, by amounts and in cells that can differ between members. An alloy is one ordered arrangement. A stack with an electrode of pure Fe, Co or Ni has collinear spin, and any other has no spin, even if it's magnetic. These energies have no measured values to be checked against. Faces of nearly the same energy can have very different barriers, and the search can miss a lower one. Between HfO₂, Hf₀.₅Zr₀.₅O₂ and ZrO₂ on one electrode, beyond the usual shift between those films, 30% of the barriers differed by over 0.25 eV (14% of their mean), and the worst by 2.5 eV, which can reverse the change on switching. So such a difference may come from the face that was found, and not from the film or electrode."], "members": [{"member": "1/2 F added for each outermost cation", "note": "It has doubts on the k-mesh.", "r²SCAN+rVV10": -4.14, "PBEsol": -3.68, "LDA": -4.06, "RPBE": -3.38}, {"member": "1/2 H added for each outermost cation", "r²SCAN+rVV10": -0.52, "PBEsol": -0.55, "LDA": -0.69, "RPBE": -0.24}, {"member": "1/2 N added for each outermost cation", "note": "The film is reconstructed at the face that the polarisation points towards, which can move a barrier by several tenths of an eV. It has doubts on the k-mesh.", "r²SCAN+rVV10": -2.29, "PBEsol": -2.19, "LDA": -2.54, "RPBE": -1.58}, {"member": "1/2 O added and 1/2 H added for each outermost cation", "r²SCAN+rVV10": -4.66, "PBEsol": -4.41, "LDA": -4.99, "RPBE": -3.68}, {"member": "1/2 O removed and 1/2 F added for each outermost cation", "PBEsol": 0.47, "LDA": 0.55, "RPBE": 0.23}, {"member": "1/2 O removed and 1/2 N added for each outermost cation", "r²SCAN+rVV10": 1.97, "PBEsol": 1.79, "LDA": 1.92, "RPBE": 1.83}]}]}